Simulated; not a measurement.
{"formula": "Y6BiP2S3", "space_group": "C2/m", "property": "relaxed structure and formation energy", "method": {"name": "r²SCAN", "program": "dft", "known_error": "On compounds other than oxides and halides in our tests, it missed measured formation enthalpies by 0.06 eV per atom and volumes by 1.6% on average. Its competing phases and elements may have used any of our builds. Put on one zero, their energies agreed within 0.13 meV per atom in nine of ten, but about one magnetic run in fifty ended in another state."}, "notes": ["A learned potential took the relaxation's first steps, and DFT finished it. No distortion of lower symmetry was looked for, except any that an order of spins or orbitals brings, so the crystal may be unstable against one.", "The values with spin–orbit coupling rest on a further run, with no atom moved. All the others leave it out.", "The hull is built from a list of measured and predicted phases of these elements, in the same method. Most of those were relaxed by a learned potential and then loosely by DFT, which in a few left the potential's cell as it was.", "In our tests the cohesive energies of 22 transition metals missed by 0.4 eV per atom on average, and a compound carries its elements' errors in proportion.", "Without spin–orbit coupling, which lowers free atoms of Tl, Pb, Bi and Po, the cohesive energy is too high.", "The states at the Fermi level are averaged over about 0.1 eV.", "A label such as Y1 counts that element's sites, in the structure's order.", "Our list of phases has no other structure of this formula, so none was compared."], "structure": {"cell": {"a": 17.594, "b": 4.038, "c": 8.13, "beta": 102.69}, "sites": [["Y", "4i", 0.17, 0, 0.5786], ["Y", "4i", 0.175, 0, 0.1014], ["Y", "4i", 0.4954, 0, 0.7253], ["Bi", "2a", 0, 0, 0], ["P", "4i", 0.3319, 0, 0.6632], ["S", "2c", 0, 0, 0.5], ["S", "4i", 0.3355, 0, 0.1664]], "relaxed_in": "r²SCAN", "before_relaxation": {"source": "a calculated one from the Alexandria database", "space_group": "C2/m", "cell": {"a": 17.632, "b": 4.043, "c": 8.145, "beta": 102.67}, "sites": [["Y", "4i", 0.1702, 0, 0.5786], ["Y", "4i", 0.176, 0, 0.1014], ["Y", "4i", 0.4953, 0, 0.7242], ["Bi", "2a", 0, 0, 0], ["P", "4i", 0.332, 0, 0.6636], ["S", "2c", 0, 0, 0.5], ["S", "4i", 0.3361, 0, 0.1671]]}}, "values": {"formation_energy_eV_per_atom": -1.932, "energy_above_hull_meV_per_atom": 67, "cohesive_energy_eV_per_atom": 5.49, "band_gap_eV": 0.0, "states_at_fermi_level_per_eV_per_atom": 0.33, "unenhanced_sommerfeld_coefficient_mJ_per_K2_per_mol_of_atoms": 0.77, "density_g_per_cm3": 5.31, "volume_Å3_per_atom": 23.48, "magnetic_order": "none", "formation_energy_with_spin_orbit_eV_per_atom": -1.929, "band_gap_with_spin_orbit_eV": 0.0, "states_at_fermi_level_with_spin_orbit_per_eV_per_atom": 0.33, "dimensions_of_bonding": 3, "is_polar": false, "nearest_neighbours_Å": {"Y–S": 2.74, "Y–P": 2.78, "Y–Bi": 3.0}, "neighbours": {"Y1": "3 P (1 at 2.78 and 2 at 2.81 Å) and 3 S (2 at 2.91 and 1 at 2.92 Å) [YP₃S₃ octahedron]", "Y2": "3 S (1 at 2.75 and 2 at 2.95 Å), 2 P at 2.80 Å and 1 Bi at 3.01 Å", "Y3": "3 S (2 at 2.74 and 1 at 2.91 Å), 1 P at 2.81 Å and 2 Bi at 3.00 Å [YS₃P, with angles of 91, 93, 95 and 173°]", "Bi": "6 Y (4 at 3.00 and 2 at 3.01 Å) [octahedron, angles 85 to 95°]", "P": "6 Y (1 at 2.78, 2 at 2.80 and 3 at 2.81 Å)", "S1": "6 Y (4 at 2.74 and 2 at 2.92 Å)", "S2": "6 Y (1 at 2.75, 3 at 2.91 and 2 at 2.95 Å)"}, "shortest_distances_of_other_pairs_Å": {"Y–Y": 3.7}, "lowest_mixture_of_other_formulas": [{"formula": "Y3PS2", "space_group": "Immm", "share_of_atoms": 0.5, "formation_energy_eV_per_atom": -2.194, "structure_is_from": "Alexandria"}, {"formula": "Y2PS", "space_group": "R-3m", "share_of_atoms": 0.333, "formation_energy_eV_per_atom": -2.142, "structure_is_from": "the Materials Project"}, {"formula": "YBi", "space_group": "Fm-3m", "share_of_atoms": 0.167, "formation_energy_eV_per_atom": -1.128, "structure_is_from": "the Materials Project"}], "energy_above_that_mixture_meV_per_atom": 67}, "notes_on_the_results": {"notes": ["Through its 3 P and 3 S, Y1 shares edges with 12 Y, and corners with 6 Y (Y–P/S–Y 175 to 180°). Through its 2 P and 3 S, Y2 shares edges with 8 Y, and corners with 9 Y (Y–P/S–Y 94 to 177°). Through its 1 P and 3 S, Y3 shares edges with 5 Y, and corners with 10 Y (Y–S/P–Y 94 to 180°). That count leaves out Bi.", "The formation energy is relative to hcp Y (ferromagnetic in r²SCAN, unlike the real metal; the moments lower that metal by about 40 meV per Y atom), rhombohedral Bi, black P (measured enthalpies usually start from red P or else from white P, which lies higher) and orthorhombic S₈.", "No lower state came from starting with parallel spins."]}, "run_times": {"relaxation_and_ground_state": ["The learned potential PET-MAD, first guess at the structure, which DFT may not use (12 atoms): 10 s on 4 vCPUs (AMD EPYC).", "r²SCAN single point, 2 runs (12 atoms): 20 s (36 k-points, spin-polarised) and 20 s (135 k-points, light settings) on 4 vCPUs (AMD EPYC).", "r²SCAN single point, 3 runs (12 atoms): from 8 s (135 k-points, spin-polarised, light settings) to 11 s (288 k-points) on 16 vCPUs (AMD EPYC), summing to 28 s.", "r²SCAN relaxation (12 atoms, 162 k-points, 4 steps): 7 s on 16 vCPUs (AMD EPYC).", "r²SCAN single point with band energies (12 atoms, 160 k-points, bands at 225 k-points): 14 s on 16 vCPUs (AMD EPYC).", "r²SCAN single point with density of states (12 atoms, 80 k-points, 640-point k-mesh for the density of states): 13 s on 16 vCPUs (AMD EPYC).", "r²SCAN+SOC single point with density of states (12 atoms, 80 k-points, 640-point k-mesh for the density of states): 38 s on 16 vCPUs (AMD EPYC).", "Together these used 30 vCPU-minutes."]}}